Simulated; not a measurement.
{"film": "amorphous In–Ga–Zn oxide (In:Ga:Zn = 2:1:2)", "defect": "one added H", "method": "Plane-wave PAW DFT in VASP 6.6.1, with the potentials In_d, Ga_d_GW, Zn, O and H, at 450 eV, in a periodic amorphous cell of about 72 metal atoms, made self-consistent at the one k-point (¼, ¼, ¼). Each run begins with a rough one in PBEsol, which in a charged cell gives a BRMIX warning, as it starts from neutral atoms. Every run is a single point at a structure that r²SCAN relaxed in our DFT code, in a cell that a learned potential had quenched. A defect's structure is a minimum from a search about one site. It needn't be the lowest there, nor its charge the stable one. The cell has one defect for about 100 O, and a uniform background cancels any charge. Its O are matched to the perfect film's by the least movement, which also names any vacant site, and a distance from the defect is from the nearest of that site and its H. r²SCAN and LAK are meta-GGAs, and HSE06 is a screened hybrid. A quadrupole coupling, as NMR sees it, is C_Q = eQV_zz/h, where V_zz is the largest principal value in size of the electric field gradient at the nucleus, with the atoms at rest and no spin. η is that tensor's asymmetry, from 0 to 1, and near 1 the sign of C_Q means little. Q is 2.85783 for ²H, −25.58 for ¹⁷O, 772 for ¹¹⁵In, 107 for ⁷¹Ga and 122 for ⁶⁷Zn, in mb (Pyykkö, Mol. Phys. 116, 1328, 2018), the last good to 8%. The cores are frozen, so their polarisation is left out. The atoms described are any H, any hydroxyl's O, the nearest metal to any H on metal and, where electrons are trapped, the nearby metal or pair of metals whose spheres gain most s electrons in r²SCAN. Beside an H, those must also match the metals that hold the electrons in our DFT code. If that leaves no O or no metal, the most changed one is added, which is that within 4 Å whose 1s level the defect moves most, up or down. In, Ga and Zn count as bonded to O within 2.65, 2.35 and 2.5 Å, and to H within 2.45, 2.2 and 2.25, and H to O within 1.3.", "film's_making": "The film is modelled by 7 cubic, periodic and stoichiometric cells of 161 atoms, with no surface and no hydrogen of their own. A learned potential cooled each from a melt, at 10 K/ps from 1,900 to 700 K, at no pressure. 1 more of this film's cells was dropped for beginning to crystallise. r²SCAN relaxed the cells to zero pressure, though a cube keeps a shear stress of about 1 GPa, and aged them: it put a vacancy (neutral, and +2) or a proton at each O, or a hydride beside each metal atom, relaxed, undid that and relaxed again, and kept any form that was over 0.04 eV lower with no O–O or metal–metal bond. A wider search can still find lower ones. A sputtered or ALD film isn't made so, and its structure may differ.", "known_errors": "Against PySCF's r²SCAN with all electrons in 11 small molecules, the gradients at In, Ga and Zn were on average 10 to 12% too small with the usual potentials, and 2 to 4% with semicore ones, which free the next s and p shells. With either they were about 4% too small at O, and 3% too large at H. In four cells of amorphous InGaZnO₄, semicore potentials raised In's by 10%, Ga's by 9% and Zn's by 4%. No value here is corrected for that. In five defects' cells with the usual potentials, a cutoff of 600 eV or four k-points moved an element's in r²SCAN by under 1% on average. No larger cell was tried, and no second code has repeated a film.", "lab_check": "Against seven measured couplings of Zn, Ga and O in crystalline oxides and hydroxides, r²SCAN's median miss was 20%, which misses our bar of 15%, LAK's 20% and HSE06's 18%. r²SCAN's were 20 to 26% too small at three Ga, 43% at the one Zn, and up to 17% too large at three O. With semicore potentials, which we tried afterwards, its median miss was 18%. We found none at In or H, or in a film.", "series": "Quadrupole couplings: added H atoms in amorphous In–Ga–Zn oxide (In:Ga:Zn = 2:1:2)", "cell": {"name": "cell 2, site 97", "atoms_with_no_defect": "In28 Ga14 Zn28 O91", "side_Å": 12.71, "film's_density_g/cm³": 6.03}, "charge": "−1", "hydrogen_is": "H on metal", "atoms_within_4_Å_of_the_defect_or_described_below,_by_their_numbers_in_this_cell,_xyz_in_Å": "H 161: 0.00 0.00 0.00; In 8: 1.30 0.65 -1.07; In 19: -0.69 1.58 1.02; O 98: 0.46 -2.15 1.02; O 158: 1.05 2.40 0.16; O 97: -2.16 -1.46 -0.62; O 123: -1.61 2.01 -0.81; O 109: 0.52 0.41 2.65; O 75: -0.36 0.22 -2.70; O 107: -2.25 0.33 1.71; O 111: 2.82 -0.46 0.31; Ga 32: -1.09 -2.75 0.07; In 14: -2.36 0.29 -1.76; O 149: 2.01 -1.06 -2.19; Zn 52: 2.34 -0.43 2.15; In 16: 2.17 -2.38 -0.56; O 156: 0.23 -2.87 -1.59; In 12: -1.07 -1.01 2.96; Ga 29: 0.34 -1.50 -3.20; Zn 51: -3.47 -0.76 0.64; O 88: 2.76 1.59 -2.28; O 73: -1.92 -2.76 2.13", "about_this_form": ["This form came from a search for H on metal, which usually isn't the lowest at this charge: in r²SCAN a hydroxyl beside a metal–metal bond is often lower."], "nuclei": [{"nucleus": "²H of atom 161", "is": "an H on metal", "neighbours_(and_how_many_O_each_metal_has)": "In at 1.81 Å (5 O), In at 2.00 Å (5 O); nearest O at 2.43 and 2.63 Å", "C_Q_MHz": {"r²SCAN": 0.042, "LAK": 0.044, "HSE06": 0.044}, "η": {"r²SCAN": 0.7, "LAK": 0.7, "HSE06": 0.7}}, {"nucleus": "¹⁷O of atom 158", "is": "the most changed O within 4 Å", "neighbours_(and_how_many_O_each_metal_has)": "Ga at 1.81 Å (4 O), In at 2.11 Å (5 O), In at 2.16 Å (5 O)", "from_the_defect_Å": 2.63, "in_the_perfect_film": "Ga at 1.86 Å (4 O), In at 2.07 Å (5 O), In at 2.08 Å (5 O)", "moved_from_there_Å": 0.29, "in_the_perfect_film_in_r²SCAN": {"C_Q_MHz": 5.99, "η": 0.61}, "C_Q_MHz": {"r²SCAN": 4.16, "LAK": 3.81, "HSE06": 4.41}, "η": {"r²SCAN": 0.49, "LAK": 0.51, "HSE06": 0.47}}, {"nucleus": "¹¹⁵In of atom 8", "is": "the nearest metal to an H on metal", "neighbours": "O at 2.11, 2.16, 2.16, 2.33 and 2.37 Å; H at 1.81 Å; nearest metal Zn at 3.00 Å", "from_the_defect_Å": 1.81, "in_the_perfect_film": "O at 2.07, 2.09, 2.12, 2.21 and 2.26 Å; nearest metal Zn at 2.94 Å", "moved_from_there_Å": 0.15, "in_the_perfect_film_in_r²SCAN": {"C_Q_MHz": -224, "η": 0.23}, "C_Q_MHz": {"r²SCAN": 335, "LAK": 334, "HSE06": 350}, "η": {"r²SCAN": 0.85, "LAK": 0.86, "HSE06": 0.86}}], "other_atoms_within_4_Å": {"columns": "the atom (and its neighbours), its distance from the defect in Å, C_Q in MHz in the perfect film in r²SCAN, the same here in r²SCAN, LAK and HSE06, and η here in r²SCAN", "rows": ["In 19 (5 O and 1 H, was 5 O) 2.00 -233 -177 -174 -188 0.18", "O 98 (InGa2) 2.43 -2.82 -3.30 -3.17 -3.41 0.68", "O 97 (InGaZn) 2.68 -5.47 -5.52 -5.25 -5.76 0.76", "O 123 (In2Ga) 2.70 5.21 5.11 4.74 5.36 0.27", "O 109 (In2GaZn) 2.73 -2.28 -2.62 -2.45 -2.80 0.71", "O 75 (In3Ga) 2.74 2.74 -2.57 -2.51 -2.63 0.84", "O 107 (In3Zn) 2.84 2.59 2.40 2.33 2.46 0.10", "O 111 (In2Zn2) 2.88 1.11 1.36 1.32 1.36 0.97", "Ga 32 (5 O) 2.96 27.1 25.6 26.1 26.6 0.86", "In 14 (6 O) 2.97 254 203 202 214 0.75", "O 149 (In2GaZn) 3.15 -1.32 -1.47 -1.45 -1.42 0.44", "Zn 52 (4 O) 3.21 -17.2 -17.7 -17.9 -18.3 0.62", "In 16 (6 O) 3.27 166 -155 -154 -162 0.85", "O 156 (InGa3) 3.28 -2.01 -1.90 -1.85 -1.92 0.58", "In 12 (5 O) 3.31 -179 -177 -175 -188 0.82", "Ga 29 (5 O) 3.55 13.7 12.1 12.2 12.5 0.33", "Zn 51 (4 O) 3.61 -16.4 -14.3 -14.4 -14.6 0.22", "O 88 (In3Zn) 3.92 3.68 3.79 3.50 4.03 0.44", "O 73 (InGaZn2) 3.98 3.51 3.43 3.26 3.56 0.62"]}, "run_times": ["r²SCAN ground state, with core levels and field gradients, in VASP, 2 runs (161 to 162 atoms): 584 to 639 s each on 16 vCPUs (AMD EPYC).", "LAK ground state, with core levels and field gradients, in VASP (162 atoms): 724 s on 16 vCPUs (AMD EPYC).", "HSE06 ground state, with core levels and field gradients, in VASP (162 atoms): 3,930 s on 16 vCPUs (AMD EPYC)."]}